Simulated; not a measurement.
{"formula": "La2Ti2O7", "space_group": "Fd-3m", "property": "refractive index and optical absorption", "method": {"name": "r²SCAN by independent particles, moved to HSE06's gap, without excitons, local fields, phonons or spin–orbit coupling", "program": "dft", "known_error": "In our tests on 54 crystals with direct gaps over 1.2 eV, it missed the refractive index measured below the gap by 3% on average, while Abbe numbers were about a quarter too high, and absorption near the edge was often only half the measured."}, "notes": ["r²SCAN misplaces the f levels of La, so the transitions from or to them are unreliable.", "The onsets share the error of HSE06's gap. In our tests on 35 oxides of early transition metals to which it gave over 4 eV, HSE06's gap was always wider than the measured one, mostly an edge of absorption, by 1.0 eV on average.", "The remaining notes are on the crystal's structure and ground state.", "In a wide-gap oxide of Ti, V, Nb, Ta, Mo or W, the gap in r²SCAN is typically 0 to 15% below the measured edge of absorption, by our tests."], "caution": "The crystal's structure or ground state is in some doubt; see the notes after the results.", "values": {"refractive_index_at_long_wavelengths": 2.22, "electronic_permittivity": 4.94, "refractive_index_at_589_nm": 2.3, "abbe_number": 22, "onset_of_direct_absorption_at_1_per_μm_eV": 4.45, "onset_above_band_gap_eV": 0.02, "onset_of_direct_absorption_at_10_per_μm_eV": 4.66, "direct_absorption_at_589_nm_per_μm": 0, "efficiency_of_an_ideal_solar_cell_0.5_μm_thick_by_direct_absorption_percent": 0.0}, "structure": {"origin_choice": 2, "cell": {"a": 10.428}, "sites": [["La", "16c", 0, 0, 0], ["Ti", "16d", 0.5, 0.5, 0.5], ["O", "8a", 0.125, 0.125, 0.125], ["O", "48f", 0.428, 0.125, 0.125]], "relaxed_in": "r²SCAN", "starting_structure": "a calculated one from the Open Quantum Materials Database"}, "ground_state": {"method": "r²SCAN", "program": "dft", "energy_above_hull_meV_per_atom": 62, "magnetic_order": "none"}, "notes_on_the_results": {"notes": ["Every transition is moved up by 1.16 eV, which makes the least direct gap 4.43 eV, as in HSE06. That is also its band gap.", "The transition across r²SCAN's least direct gap, at Γ, is allowed: its Kane energy 2|p|²/m is 1.53 eV, as a mean over polarisations. Several states lie at each end, and the Kane energy is summed over those at one end.", "Up to 11 eV, the mean ε₂, smoothed by 0.1 eV, has peaks of 9.0 at 5.5 eV, 6.6 at 7.9 eV and 6.0 at 10.2 eV.", "The remaining notes are on the crystal's structure and ground state.", "The crystal lies 62 meV per atom above another structure of this formula, a measured one (COD 1001022) in space group P2_1."]}, "run_times": {"this_property": ["HSE06 single point with band energies (22 atoms, 16 k-points, bands at 3 k-points): 25 s on 16 vCPUs (AMD EPYC).", "r²SCAN single point with independent-particle optics, 2 runs (22 atoms, 4×4×4 k-mesh): 17 s (1 k-point for the optics, 102 empty bands) and 3.8 min (131 empty bands, k·p interpolation between the k-points) on 4 vCPUs (AMD EPYC).", "Together these used 23 vCPU-minutes."]}}